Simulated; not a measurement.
{"molecule": "Os(OH)", "what": "The cross section and rate for the ionisation of hydroxoosmium by electrons, with its polarisability, in the gas", "formula": "HOOs", "ligands": {"OH": "hydroxo"}, "about": "Each species is calculated as one molecule in vacuum, in its lowest form found. Molecules are chosen to fill series, and some have never been made.", "series": ["The ions of M(OH), in the gas", "The ions of OsX, in the gas", "The ions of Os(OH)ₙ, in the gas"], "method": {"structure": "The lowest form found of the neutral, a quartet, from starts that the learned potential OrbMol-v2 proposed. It was relaxed in ωB97X-D3(BJ), in PySCF.", "cross_section": "The binary-encounter-Bethe (BEB) model of Kim and Rudd (Phys. Rev. A 50, 3954), a formula with no fitted constant, on the binding and kinetic energies of Hartree–Fock orbitals from PySCF 2.15.1. Those are in def2-TZVP. The level with the largest share (88%) of the orbital that ωB97X-D3(BJ)'s ion lacks is moved to ωB97M-V's vertical ionisation energy, as is any that lies above that, and the others keep Hartree–Fock's energies, which are often too deep. The rates depend strongly on those levels, so they're rougher than the peak. It's the total over all the ions that a collision gives, but leaves out excitation followed by autoionisation. Orbitals of like energies are listed together. Atoms beyond Ne have that basis uncontracted, and SBKJC core potentials, after Huo and Kim (Chem. Phys. Lett. 319, 576). Ionisation from those cores is left out.", "on_G₀W₀'s_levels": "The same sum, on ωB97X-D3(BJ)'s orbitals in that basis, with their binding energies from PySCF's G₀W₀ (density-fitted, by analytic continuation), and with no level moved. Each estimates a band of the photoelectron spectrum, without spin–orbit coupling, though beyond about 20 eV a real band often breaks up into satellites. Levels that DFT puts deeper than 40 eV only keep DFT's energies, and are marked so. A level's make-up is Löwdin's, in the free atoms' orbitals. Each spin has levels of its own, which only roughly stand for the ion's multiplets.", "dipole_and_polarisability": "ωB97M-V without its VV10 term, in PySCF, with all electrons in x2c-TZVPPall and diffuse functions. The polarisability is the electronic part alone, from the dipole in small static fields."}, "checks_against_measurements": ["On 1 measured peak cross section of a transition metal's compound, BEB on Hartree–Fock's levels is off by 0.30 Å² (2.0%), but that is too few to judge. BEB on G₀W₀'s levels is off by 9.7%.", "The rates, and the cross sections away from the peak, aren't checked.", "On 23 measured first photoelectron bands of transition metals' compounds (mostly closed shells), G₀W₀ is off by a mean of 0.25 eV (2.6%) and at most 0.7 eV, which passes the limit of 5% that was set beforehand. Their deeper levels aren't checked.", "On 16 measured polarisabilities (of hydrides, halides, three metallocenes and OsO4), ωB97M-V is off by a mean of 0.31 Å³ (3.6%), which passes the limit of 6% that was set beforehand, as do its trends. It had no case like this one, so this counts as unchecked."], "vertical_ionisation_energy_eV": {"ωB97M-V": 8.43, "PBE0-D3(BJ)": 8.31, "r²SCAN-D4": 8.42, "B2GP-PLYP-D3(BJ)": 8.42, "CCSD(T)": 8.44}, "Hartree–Fock_orbitals_[binding_eV,kinetic_eV,electrons]": [[6.9, 14.0, 1, "moved to the ionisation energy"], [9.5, 52.4, 1], [10.0, 36.8, 1], [11.4, 64.5, 1], [11.8, 55.6, 1], [12.4, 61.7, 1], [12.7, 56.2, 1], [13.7, 55.9, 1], [14.8, 60.0, 1], [15.6, 58.1, 1], [16.0, 54.9, 1], [18.3, 53.3, 1], [18.9, 51.9, 1], [35.7, 74.4, 2], [59.4, 57.1, 3], [65.8, 55.9, 3], [105.3, 43.2, 1], [109.8, 42.1, 1], [559.5, 794.5, 2]], "BEB_cross_section_Å²": {"10 eV": 0.277, "12 eV": 0.831, "15 eV": 1.86, "20 eV": 3.51, "30 eV": 5.63, "50 eV": 7.19, "70 eV": 7.5, "100 eV": 7.32, "200 eV": 5.95, "500 eV": 3.59, "1000 eV": 2.2}, "its_peak": {"eV": 74, "Å²": 7.5}, "BEB_rate_coefficient_for_Maxwellian_electrons_m³_per_s": {"kT = 2 eV": {"value": 4.1e-16, "with_the_methods'_highest_and_lowest_ionisation_energies": [4.1e-16, 4.4e-16]}, "kT = 3 eV": {"value": 2.6e-15, "with_the_methods'_highest_and_lowest_ionisation_energies": [2.6e-15, 2.7e-15]}, "kT = 5 eV": {"value": 1.4e-14, "with_the_methods'_highest_and_lowest_ionisation_energies": [1.4e-14, 1.4e-14]}, "kT = 10 eV": {"value": 6e-14, "with_the_methods'_highest_and_lowest_ionisation_energies": [6e-14, 6.1e-14]}}, "on_G₀W₀'s_levels": {"G₀W₀_levels_[binding_eV,kinetic_eV,electrons,make-up]": [[7.6, 24.5, 1, "68% Os 6s, 30% Os 5d"], [7.8, 51.7, 1, "100% Os 5d"], [9.0, 29.4, 1, "61% Os 6s, 34% Os 5d"], [9.3, 57.9, 2, "83% Os 5d"], [10.0, 56.7, 2, "92% Os 5d"], [12.4, 56.4, 1, "86% O 2p"], [13.3, 60.9, 1, "81% O 2p"], [13.6, 55.8, 1, "67% O 2p, 32% Os 5d"], [13.9, 60.2, 1, "71% O 2p, 23% Os 5d"], [17.1, 55.1, 1, "70% O 2p"], [17.5, 54.4, 1, "67% O 2p"], [30.9, 75.3, 2, "75% O 2s"], [54.3, 57.2, 2, "100% Os 5p", "DFT's"], [55.5, 56.7, 1, "98% Os 5p", "DFT's"], [56.8, 56.7, 2, "100% Os 5p", "DFT's"], [57.9, 56.3, 1, "98% Os 5p", "DFT's"], [96.6, 43.5, 2, "99% Os 5s", "DFT's"], [523.7, 793.9, 2, "100% O 1s", "DFT's"]], "BEB_cross_section_Å²": {"8 eV": 0.065, "10 eV": 0.712, "12 eV": 1.73, "15 eV": 3.19, "20 eV": 5.23, "30 eV": 7.63, "50 eV": 9.28, "70 eV": 9.52, "100 eV": 9.17, "200 eV": 7.29, "500 eV": 4.33, "1000 eV": 2.64}, "its_peak": {"eV": 68, "Å²": 9.53}, "BEB_rate_coefficient_for_Maxwellian_electrons_m³_per_s": {"kT = 2 eV": 8.6e-16, "kT = 3 eV": 4.8e-15, "kT = 5 eV": 2.2e-14, "kT = 10 eV": 8.6e-14}, "agreement": "Its first level, at 7.63 eV, is 6% below ωB97M-V's vertical ionisation energy without its spin–orbit shift. Its peak is 27% above that on Hartree–Fock's levels, and its rate at kT = 3 eV is 82% above theirs."}, "in_ωB97M-V": {"dipole_moment_D": 1.66, "mean_polarisability_Å³": 8.61}, "atoms_in_ωB97X-D3(BJ)_Å": "Os 0.000 0.000 0.000; O 0.626 -0.236 1.715; H 1.249 -0.970 1.792", "notes_on_the_results": {"doubts": ["The spin–orbit shift, which is only rough for a transition metal's ions, is 0.31 eV for the vertical ionisation energy."]}, "run_times": ["ωB97X-D3(BJ) relaxations of a neutral species, with its vibrations, and its single points in four functionals and with spin–orbit coupling, and its ions at that structure, its Hartree–Fock orbitals and its dipole in small fields, in PySCF (3 atoms): 758 s on 4 vCPUs (AMD EPYC).", "ωB97X-D3(BJ) single points of a neutral and its cation, with the neutral's Hartree–Fock orbitals and G0W0 levels, in PySCF (3 atoms): 17 s on 4 vCPUs (AMD EPYC)."]}